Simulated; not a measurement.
{"formula": "MgFe2O4", "space_group": "Imma", "property": "the electronic and static permittivities, Born charges and optical vibrations at Γ", "method": {"name": "the dielectric response, starting from the crystal as relaxed in r²SCAN0", "program": "our DFT code", "run_in": "r²SCAN, with HSE06's ε∞", "as_run": ["A magnet's response isn't set up here in r²SCAN0, so the crystal was relaxed again in r²SCAN. Its cell is then 0.9% larger, and its gap on the k-mesh is 0.75 eV."], "in_general": "Perturbation theory gives the electronic permittivity and, except in most magnets, the Born charges. Where it can't take the ground state's functional, another stands in. Harmonic vibrations give the ions' part. Against measurements, r²SCAN's electronic permittivity was typically 5% off (HSE06's 2%), at worst 31% high or 66% low, and the top frequency 3%. Across 120 crystals, r²SCAN's static permittivity was typically 4% off below 20, and 21% above. Our DFT code gives the electrons' response and force constants. A repeat uses VASP. Our own scripts take slopes where runs give only forces or Berry phases, impose symmetry and sum rules, find the modes, and apply Gonze and Lee's formulas.", "caveats": ["Our DFT code calculated the vibrations at Γ and the Born charges in r²SCAN, from the forces and the Berry phases with atoms moved, for the relaxed crystal, in its magnetic order. Perturbation theory here doesn't take that functional with spin, so the electronic permittivity is HSE06's, on the same structure. In our tests HSE06's electronic permittivity was 5% below the measured one in MnO, and 7 to 25% below PBEsol+U's in four oxides.", "The real crystal is a cubic spinel that is mostly inverse, with Mg and Fe mixed on the octahedral sites. This is an ordered model of the wholly inverse one, in Imma, whose a and b axes lie at 45° to the cube's."]}, "notes": ["A magnet's response isn't set up here in r²SCAN0, so the crystal was relaxed again in r²SCAN. Its cell is then 0.9% larger, and its gap on the k-mesh is 0.75 eV.", "Our DFT code calculated the vibrations at Γ and the Born charges in r²SCAN, from the forces and the Berry phases with atoms moved, for the relaxed crystal, in its magnetic order. Perturbation theory here doesn't take that functional with spin, so the electronic permittivity is HSE06's, on the same structure. In our tests HSE06's electronic permittivity was 5% below the measured one in MnO, and 7 to 25% below PBEsol+U's in four oxides."], "structure": {"cell": {"a": 5.89, "b": 5.884, "c": 8.314}, "sites": [["Mg", "4a", 0, 0, 0], ["Fe", "4c", 0.25, 0.25, 0.25], ["Fe", "4e", 0, 0.25, 0.6194], ["O", "8h", 0, 0.0138, 0.2484], ["O", "8i", 0.2413, 0.25, 0.0117]], "relaxed_in": "r²SCAN0", "starting_structure": "a guess, made by putting its elements into the structure of NiFe2O4 from the Materials Project"}, "values": {"electronic_permittivity": "4.69 (in HSE06, on the structure from r²SCAN)", "static_permittivity": 16.2, "refractive_index": "2.165 (in HSE06, on the structure from r²SCAN)", "birefringence": "0.073 (in HSE06, on the structure from r²SCAN)", "lowest_optical_vibration_at_Γ_in_cm⁻¹": "130 (in r²SCAN)", "highest_vibration_at_Γ_without_the_longitudinal_shift_in_cm⁻¹": "679 (in r²SCAN)", "highest_vibration_at_Γ_with_the_longitudinal_shift_in_cm⁻¹": 744}, "notes_on_the_results": {"notes": ["Electronic permittivity ε∞, with the ions held: 4.51 along a, 4.72 along b and 4.83 along c, with a mean of 4.69. Well below the gap and above the vibrations, the mean gives a refractive index of 2.165, and the birefringence is 0.073.", "Born charges in e, as means over directions: Mg +2.17 (principal values +1.75, +2.34 and +2.41), Fe1 +4.03 (principal values +3.49, +3.51 and +5.08), Fe2 +3.10 (principal values +2.70, +3.22 and +3.38), O1 −2.47 (principal values −3.45, −2.40 and −1.55), O2 −2.18 (principal values −3.33, −1.83 and −1.38).", "Static permittivity, with the ions free and the cell held: 22.2 along a, 12.3 along b and 14.1 along c, with a mean of 16.2. Of the 11.5 that the ions add to the mean, 2.97 comes from the vibration at 296 cm⁻¹ (kinetic energy 80% O and 16% Fe), 1.84 from that at 143 cm⁻¹ (75% Fe, 14% Mg and 11% O) and 1.43 from that at 374 cm⁻¹ (54% O and 40% Fe). The polar vibrations' mean frequency, weighted by what each adds and taken over inverse squares, is 254 cm⁻¹.", "Optical vibrations at Γ, without the longitudinal shift, run from 130 to 679 cm⁻¹, and number 39. The lowest one's kinetic energy is 88% Fe, and the highest one's 100% O. With the field that a long polar wave brings, the highest frequency in any direction is 744 cm⁻¹, and that vibration's kinetic energy is 76% O and 18% Fe.", "For comparison, the crystal was relaxed again and calculated wholly in PBEsol, with a U of 3.5 eV on Fe. Its volume there is 0.7% larger. That gives a mean electronic permittivity of 6.17 and a static one of 16.1, with the lowest vibration at 135 cm⁻¹."]}, "run_times": {"this_calculation": ["Our DFT code, r²SCAN relaxation (14 atoms, 5×5×5 k-mesh, spin-polarised, 5 steps): 8 s on 16 vCPUs (AMD EPYC).", "Our DFT code, r²SCAN single point, 2 runs (14 atoms, spin-polarised): 14 s (384 k-points) and 20 s (300 k-points) on 16 vCPUs (Intel Xeon).", "Our DFT code, r²SCAN single point with band energies, 2 runs (14 atoms, 300 k-points, spin-polarised): 10 s (bands at 4 k-points) and 14 s (bands at 154 k-points) on 16 vCPUs (AMD EPYC).", "Our DFT code, r²SCAN finite-difference Γ-point phonons with their ground state (14 atoms, 144 k-points, spin-polarised): 7.4 min on 16 vCPUs (AMD EPYC).", "Our DFT code, r²SCAN single point with Berry-phase polarisation, 16 runs (14 atoms, 7×7×7 k-mesh, spin-polarised): 33 s to 3.7 min each on 16 vCPUs, summing to 29 min.", "Our DFT code, HSE06 single point (14 atoms, 4×4×4 k-mesh, spin-polarised): 40 s on 16 vCPUs (AMD EPYC).", "Our DFT code, HSE06 DFPT permittivity and Born charges with their ground state (14 atoms, 4×4×4 k-mesh, spin-polarised): 6.3 min on 32 vCPUs (AMD EPYC).", "Our DFT code, PBEsol+U single point, 2 runs (14 atoms, spin-polarised): 7 s (4×4×4 k-mesh) and 13 s (300 k-points) on 4 vCPUs (AMD EPYC).", "Our DFT code, PBEsol+U relaxation (14 atoms, 4×4×4 k-mesh, spin-polarised, 5 steps): 10 s on 4 vCPUs (AMD EPYC).", "Our DFT code, PBEsol+U single point with band energies (14 atoms, 300 k-points, bands at 93 k-points, spin-polarised): 49 s on 16 vCPUs (Intel Xeon).", "Our DFT code, PBEsol+U single point with band energies (14 atoms, 300 k-points, bands at 4 k-points, spin-polarised): 13 s on 4 vCPUs (AMD EPYC).", "Our DFT code, PBEsol+U DFPT Γ-point phonons, permittivity and Born charges with their ground state (14 atoms, 5×5×5 k-mesh, 6×6×6 k-mesh for the field's response in a reduced basis, spin-polarised): 8.6 min on 16 vCPUs (Intel Xeon).", "Together these used 16 vCPU-hours."]}}